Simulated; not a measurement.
{"formula": "MgZn2Ga3", "space_group": "Cmmm", "property": "plasma frequency and Fermi velocity", "method": {"name": "r²SCAN", "program": "The DFT code and BoltzTraP2 26.3.1", "known_error": "In our tests on 28 metals, its plasma frequencies missed the measured ones by 13% in the median and were mostly too high, most of all in the magnets Fe and FeSn, at 1.7 and 2.6 times the measured."}, "notes": ["BoltzTraP2 interpolated the bands from 2299 irreducible k-points. The sums over the Fermi surface are at 300 K, without spin–orbit coupling. The plasma frequency is Drude's, unscreened. All electrons are taken to have one mean free path λ, which isn't calculated. Correlations that make electrons heavier are left out."], "values": {"plasma_frequency_eV": 9.64, "rms_fermi_velocity_1e5_m_per_s": 14.1, "resistivity_times_mean_free_path_1e-16_ohm_m2": 7.8, "lowest_plasma_frequency_eV": 9.33, "highest_plasma_frequency_eV": 9.85, "resistivity_times_mean_free_path_along_best_axis_1e-16_ohm_m2": 7.42, "resistivity_times_mean_free_path_along_worst_axis_1e-16_ohm_m2": 8.09}, "structure": {"cell": {"a": 4.062, "b": 12.195, "c": 4.012}, "sites": [["Mg", "2a", 0, 0, 0], ["Zn", "4i", 0, 0.328, 0], ["Ga", "2c", 0.5, 0, 0.5], ["Ga", "4j", 0, 0.1705, 0.5]], "relaxed_in": "r²SCAN", "starting_structure": "a calculated one from the Alexandria database"}, "ground_state": {"method": "r²SCAN", "program": "dft", "energy_above_hull_meV_per_atom": 90, "magnetic_order": "none"}, "notes_on_the_results": {"notes": ["The plasma frequency is 9.85 eV along a, 9.74 along c and 9.33 along b, with a root mean square of 9.64. On their own k-mesh, these sums have 0.30 states per eV and atom at the Fermi level.", "The resistivity times λ is 7.42 × 10⁻¹⁶ Ω m² along a, 7.91 along c and 8.09 along b, with a harmonic mean of 7.80."]}, "run_times": {"this_property": ["r²SCAN single point with band energies (6 atoms, 480 k-points, bands at 136 k-points): 13 s on 4 vCPUs (AMD EPYC).", "r²SCAN single point with band energies, 7 runs (6 atoms, 480 k-points): from 6 s (bands at 342 k-points) to 13 s (bands at 320 k-points) on 16 vCPUs (AMD EPYC), summing to 71 s.", "BoltzTraP2, band interpolation and Boltzmann transport, 4 runs (6 atoms, 5 bands): from 10 s (136 irreducible k-points) to 41 s (2,299 irreducible k-points) on 4 vCPUs (AMD EPYC), summing to 76 s.", "Together these used 25 vCPU-minutes."]}}